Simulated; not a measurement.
{"step": "Si–H–Si → Si–Si + H on a nearby anion, in a cell of charge +1", "site": "a vacancy of O", "place": "3.0 Å into the amorphous SiO₂ from interface 1, the metal face, (0001), of Al₀.₂₅Ga₀.₇₅N under SiO₂", "stack": "SiO₂ on the polar faces of Al₀.₂₅Ga₀.₇₅N", "series": ["the reactions of one O vacancy (at O263, a vacancy of O) in a stack of SiO₂ on the polar faces of Al₀.₂₅Ga₀.₇₅N, by the reagent", "the step Si–H–Si → Si–Si + H on a nearby anion, in a cell of charge +1, at the O vacancy of amorphous SiO₂ in a stack of SiO₂ on the polar faces of Al₀.₂₅Ga₀.₇₅N, by its depth at interface 1, the metal face, (0001), of Al₀.₂₅Ga₀.₇₅N under SiO₂"], "model": "The clean cell has 266 atoms and is 11.5 × 11.5 Å in the plane. It repeats 12 Å of Al₀.₂₅Ga₀.₇₅N and 13 Å of amorphous SiO₂, with no vacuum. In the plane the Al₀.₂₅Ga₀.₇₅N has r²SCAN's lattice constant of GaN (a = 3.184 Å). About a quarter of each plane's cations are Al, at random, but its band edges are an ordered alloy's. The film is one small, fully bonded network of about 2.3 g/cm³, which stands in for the glass. Interface 1 has nine Ga–O and three Al–O bonds to the film. Interface 2 has seven N–Si and four N–Ga bonds to the film, with four Ga atoms in the film beside it. Both faces' bonding was chosen by counting electrons, to fill every bond and to offset the crystal's polarisation. The cell has one threefold Al atom and three threefold O atoms. The cell began with the bonds of a model of SiO₂ on the polar faces of GaN. That is one of 48 networks that were annealed by switching bonds under a model of springs, with six H atoms on chosen sorts of site. The learned potential PET-MAD relaxed the lowest, and r²SCAN chose among eight for a low energy, a clean gap, a small field in the channel and a usual density. The cell was aged until 47 anneals and pushes with PET-MAD proposed nothing that r²SCAN put 0.01 eV lower. r²SCAN then relaxed its atoms and its period. A real interface has many local structures, and this is only one.", "method": "Plane-wave PAW DFT in our DFT code, with waves that fade out about a cutoff of 510 eV and end at 561, the one k-point (¼, ¼, ¼) and 0.01 eV of Gaussian smearing. A model of springs sketched routes for this step, with its possible partners and the sides from which they meet. A learned potential followed those, and proposed 3 routes. The meta-GGA r²SCAN took a single point at each one's top, and relaxed the ends of each, with all atoms free in a fixed lattice. It ran a climbing-image nudged elastic band of five inner images on 1 of them. The screened hybrid HSE06 then relaxed that route's ends and band again. The values in the double range-separated hybrid HISS are single points on HSE06's structures. A charge's periodic images are removed by this study's own solution of Komsa and Pasquarello's model for layered dielectrics. A band edge is the bulk's in the same functional, lined up by the potential in its layer. Every functional's start, top and end were solved with a search for lower electronic states. This is one step at one site of one model, and another mechanism can be lower. The energies have no vibrations, tunnelling or temperature.", "known_errors": "Against 10 measured activation energies of H₂'s reaction with dangling bonds and of the H's loss, with zero-point terms, HSE06 was 0.35 eV off on average (16% of their size). That missed our marks, but beat predicting no change between like cases. The others' mean misses were: HISS 0.36 eV (17%), r²SCAN 0.39 eV (18%). At the Si and Ge of a channel, its barriers counted from H₂ in the gas were on average 0.33 eV too low (21%), and its energies to free an H atom 0.48 eV too high (18%). Some of the measured barriers count from H₂ dissolved in the oxide, which could move that first error by 0.1 eV (6%) either way. Those are all in Si, SiGe, SiC or SiO₂, and no other material's, passivant's or step's energy was checked. In 162 cases drawn at random, a wider search from another seed found a top over 0.1 eV lower in r²SCAN for 11, by up to 1.05 eV (65% of its barrier). In 124 cases, VASP's r²SCAN barrier on the same structures differed by 0.01 eV on average (0.9%).", "notes": ["The two paths differ in whether Ga137–O151 changes, so some of the functionals' spread may come from that."], "conventions": "The reaction energy is the end's less the start's. Each is this route's own local minimum, with the reactants or the products side by side, and their lowest form can lie well under it. Atoms keep their numbers in the clean stack, but for added ones and the site's own H, which follow those, and z runs across the layers. Each near atom is given in one periodic image, so a bond may cross the cell's edge. An IAO charge is an atom's charge in our DFT code's intrinsic atomic orbitals. This thin cell's gap is wider than the bulk's, so it can hold a carrier on atoms that it would leave in a thick layer.", "bonds_in_HSE06": {"broken": ["Si178–H267", "Si181–H267"], "formed": ["Si178–Si181", "O264–H267"]}, "barrier_eV": {"HSE06": 1.9, "HISS": 2.14, "r²SCAN": 1.9}, "reverse_barrier_eV": {"HSE06": 1.56, "HISS": 1.68, "r²SCAN": 1.46}, "reaction_energy_eV": {"HSE06": 0.34, "HISS": 0.46, "r²SCAN": 0.44}, "agreement_of_the_functionals": {"spread_of_the_barrier": "0.24 eV, or 13% of HSE06's barrier", "all_give_the_reaction_energy_one_sign": true}, "paths": {"HSE06": {"distance_along_it_angstrom": [0.0, 0.69, 1.48, 2.18, 3.06, 3.62, 4.13], "uncorrected_energy_eV": [0.0, 0.03, 0.56, 1.89, 0.47, 0.37, 0.34], "lengths_angstrom": {"Si178–Si181": [3.14, 3.15, 2.96, 2.66, 2.41, 2.37, 2.36], "Si178–H267": [1.6, 1.58, 1.53, 1.84, 2.5, 2.61, 2.74], "Si181–H267": [1.59, 1.59, 1.6, 1.68, 2.22, 2.27, 2.3], "O264–H267": [2.34, 2.28, 1.87, 1.27, 0.97, 0.97, 0.98]}}, "r²SCAN": {"distance_along_it_angstrom": [0.0, 0.73, 1.48, 2.32, 2.98, 3.52, 4.23], "uncorrected_energy_eV": [0.0, 0.03, 0.4, 1.9, 0.76, 0.5, 0.43], "lengths_angstrom": {"Ga137–O151": [2.57, 2.33, 2.28, 2.28, 2.28, 2.27, 2.25], "Si178–Si181": [3.13, 3.14, 3.01, 2.64, 2.45, 2.38, 2.36], "Si178–H267": [1.6, 1.58, 1.52, 1.84, 2.36, 2.58, 2.75], "Si181–H267": [1.59, 1.59, 1.59, 1.69, 2.1, 2.27, 2.3], "O264–H267": [2.33, 2.3, 1.97, 1.28, 0.97, 0.98, 0.98]}}}, "hydrogen's_vibrations_in_r²SCAN": {"moving_atoms_with_all_others_held": ["H267"], "harmonic_modes_per_cm": {"start": [720, 917, 2180], "top": ["1250i", 637, 1819], "end": [555, 1195, 3379]}, "zero_point_energy_to_add_eV": {"barrier": {"H": -0.084, "D": -0.06}, "reverse_barrier": {"H": -0.166, "D": -0.117}, "reaction_energy": {"H": 0.081, "D": 0.058}}}, "rates": {"about": "Estimates as (kT/h) exp(−barrier/kT), with any zero-point term above, and with no entropy or tunnelling. They are for atoms that already lie as at that end, so the supply of a reactant isn't in them. A barrier under 0.15 eV has none, nor has a path with no top between its ends, or an end that is held or that lies over a dip. The isotope ratio is from the harmonic partition functions of the modes above. An error of 0.1 eV is a factor of 18 at 125 °C, and of 6 at 400 °C.", "forward at 125 °C": {"log10_per_second": {"HSE06": -10.1, "HISS": -13.1, "r²SCAN": -10.1}, "spread_in_decades": 3.0, "rate_over_that_with_D_for_every_moving_H": 2.1}, "forward at 400 °C": {"log10_per_second": {"HSE06": -0.4, "HISS": -2.2, "r²SCAN": -0.4}, "spread_in_decades": 1.8, "rate_over_that_with_D_for_every_moving_H": 1.7}, "reverse at 125 °C": {"log10_per_second": {"HSE06": -4.7, "HISS": -6.2, "r²SCAN": -3.5}, "spread_in_decades": 2.7, "rate_over_that_with_D_for_every_moving_H": 4.3}, "reverse at 400 °C": {"log10_per_second": {"HSE06": 2.7, "HISS": 1.8, "r²SCAN": 3.5}, "spread_in_decades": 1.7, "rate_over_that_with_D_for_every_moving_H": 2.5}}, "electrons_in_HSE06": {"gap of Al₀.₂₅Ga₀.₇₅N, eV": 3.72, "start": {"iao_charges": {"H267": -0.28, "Si178": 1.77, "Si181": 1.78, "O264": -0.91}, "localised orbitals over the valence edge of Al₀.₂₅Ga₀.₇₅N": [{"eV": 5.34, "spin": "both", "filling": 0.0, "largest_shares": {"H267": 0.09, "Si178": 0.07, "Si181": 0.06, "Al141": 0.05}}]}, "top": {"iao_charges": {"H267": 0.21, "Si178": 1.47, "Si181": 1.57, "O264": -0.85}, "localised orbitals over the valence edge of Al₀.₂₅Ga₀.₇₅N": [{"eV": 5.06, "spin": "both", "filling": 0.0, "largest_shares": {"Si181": 0.16, "H267": 0.16, "Si178": 0.05, "O264": 0.04}}]}, "end": {"iao_charges": {"H267": 0.42, "Si178": 1.42, "Si181": 1.35, "O264": -0.74}}}, "ends_in_HSE06": {"start": [{"atom": "H267", "bonds_angstrom": {"Si181": 1.589, "Si178": 1.598}, "bond_angles_degrees": [159.9]}, {"atom": "Si178", "bonds_angstrom": {"O219": 1.561, "O154": 1.595, "H267": 1.598, "O223": 1.598}, "bond_angles_degrees": [92.1, 105.9, 108.0, 108.8, 114.1, 124.8]}, {"atom": "Si181", "bonds_angstrom": {"O245": 1.575, "O264": 1.584, "H267": 1.589, "O265": 1.602}, "bond_angles_degrees": [94.8, 103.4, 105.5, 115.3, 116.6, 116.9]}, {"atom": "O264", "bonds_angstrom": {"Si181": 1.584, "Si190": 1.647}, "bond_angles_degrees": [140.9]}], "end": [{"atom": "H267", "bonds_angstrom": {"O264": 0.977}}, {"atom": "Si178", "bonds_angstrom": {"O219": 1.593, "O154": 1.622, "O223": 1.656, "Si181": 2.364}, "bond_angles_degrees": [102.9, 104.9, 106.5, 107.4, 114.7, 120.9]}, {"atom": "Si181", "bonds_angstrom": {"O245": 1.602, "O265": 1.62, "O264": 1.813, "Si178": 2.364}, "bond_angles_degrees": [91.9, 100.2, 108.5, 113.0, 118.4, 119.7]}, {"atom": "O264", "bonds_angstrom": {"H267": 0.977, "Si190": 1.742, "Si181": 1.813}, "bond_angles_degrees": [106.9, 109.4, 140.1]}]}, "near_atoms_in_HSE06_angstrom": {"start": {"H267": [0.34, 0.2, -1.33], "O264": [0.86, 0.62, 0.91], "Si181": [1.43, 1.03, -0.52], "Si178": [-0.9, -0.75, -1.63], "O223": [-2.09, -0.35, -0.64], "O219": [-0.43, -2.2, -1.28], "O245": [1.14, 2.52, -0.95], "Si190": [0.93, 1.07, 2.49], "O265": [2.84, 0.42, -0.94], "O154": [-0.86, -0.41, -3.19], "Si203": [-3.04, -0.56, 0.71], "O224": [-2.6, 0.6, 1.76], "O236": [0.47, -0.22, 3.35], "O234": [0.03, 2.4, 2.67], "O231": [2.47, 1.48, 2.65], "O218": [-2.9, -2.01, 1.45], "Si197": [0.26, -3.67, -1.4], "O261": [2.3, 1.28, -3.2], "Si204": [3.41, 0.38, -2.5], "Si191": [0.79, 3.85, -1.83], "Si183": [-0.73, -0.85, 4.26], "Si193": [-2.79, 1.14, 3.3], "O212": [-1.87, 0.29, 4.31], "O211": [4.58, 0.71, 1.15], "O241": [3.46, -1.11, -3.06], "Al144": [-0.09, -0.66, -4.81], "Si194": [4.05, 1.5, 2.49], "O229": [0.91, -3.8, -2.86]}, "top, those over 0.1 Å from the start": {"H267": [0.0, 0.0, 0.0], "O264": [0.74, 0.56, 0.87], "Si181": [1.25, 0.88, -0.69], "Si178": [-0.75, -0.66, -1.55], "O219": [-0.47, -2.21, -1.42], "O245": [0.97, 2.39, -1.04], "O265": [2.73, 0.33, -0.97], "O154": [-0.66, -0.24, -3.1], "O231": [2.41, 1.41, 2.52], "Si191": [0.7, 3.77, -1.88], "O212": [-1.94, 0.22, 4.29], "Si194": [4.01, 1.45, 2.4]}, "end, those over 0.1 Å from the start": {"H267": [-0.55, 0.56, 0.84], "O264": [0.42, 0.65, 0.89], "Si181": [1.02, 0.82, -0.81], "Si178": [-0.69, -0.59, -1.64], "O223": [-1.96, -0.37, -0.6], "O219": [-0.39, -2.15, -1.51], "O245": [0.9, 2.41, -1.0], "O265": [2.55, 0.29, -0.87], "O154": [-0.83, -0.25, -3.22], "Si203": [-2.98, -0.61, 0.65], "O224": [-2.51, 0.55, 1.73], "O234": [0.1, 2.44, 2.76], "O231": [2.43, 1.26, 2.29], "Si204": [3.32, 0.33, -2.35], "Si191": [0.68, 3.77, -1.87], "O211": [4.68, 0.72, 0.96], "Si194": [4.03, 1.44, 2.28], "O229": [0.94, -3.92, -2.86]}}, "run_times": ["r²SCAN relaxation in our DFT code (266 atoms): 43 s on 16 vCPUs (AMD EPYC).", "r²SCAN single point with a search for lower states in our DFT code, 4 runs (266 atoms): 146 to 469 s each on 16 vCPUs (AMD EPYC, Intel Xeon).", "sketches of the reaction's routes from a model of springs: 6 s on 2 vCPUs (AMD EPYC).", "searches for saddles and their ends with a learned potential, and not DFT (266 atoms): 31 s on one shared H100.", "r²SCAN single point in our DFT code, 3 runs (266 atoms): 60 to 144 s each on 16 vCPUs (Intel Xeon, Intel Xeon 6975P-C).", "r²SCAN relaxation of a reaction's end in our DFT code, 6 runs (266 atoms): 127 to 355 s each on 16 vCPUs (AMD EPYC 9755, Intel Xeon, Intel Xeon 6975P-C).", "r²SCAN elastic band in our DFT code (266 atoms): 1,229 s on 16 vCPUs (Intel Xeon 6975P-C).", "HSE06 relaxation in our DFT code (266 atoms): 25 s on one H100.", "HSE06 single point with a search for lower states in our DFT code (266 atoms): 35 s on one H200.", "HSE06 relaxation of a reaction's end in our DFT code, 2 runs (266 atoms): 362 to 931 s each on 16 vCPUs (AMD EPYC, Intel Xeon).", "HSE06 elastic band in our DFT code (266 atoms): 3,253 s on 32 vCPUs (Intel Xeon).", "HSE06 single point with a search for lower states in our DFT code, 3 runs (266 atoms): 37 s each on one H100.", "HISS single point with a search for lower states in our DFT code, 4 runs (266 atoms): 52 to 73 s each on one H100.", "r²SCAN displacements of hydrogen in our DFT code, 3 runs (266 atoms): 239 to 524 s each on 16 vCPUs (Intel Xeon)."]}